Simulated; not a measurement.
{"formula": "CuAg4Zn5", "space_group": "P4/mmm", "property": "plasma frequency and Fermi velocity", "method": {"name": "r²SCAN", "program": "The DFT code and BoltzTraP2 26.3.1", "known_error": "In our tests on 28 metals, its plasma frequencies missed the measured ones by 13% in the median and were mostly too high, most of all in the magnets Fe and FeSn, at 1.7 and 2.6 times the measured."}, "notes": ["BoltzTraP2 interpolated the bands from 2277 irreducible k-points. The sums over the Fermi surface are at 300 K, without spin–orbit coupling. The plasma frequency is Drude's, unscreened. All electrons are taken to have one mean free path λ, which isn't calculated. Correlations that make electrons heavier are left out."], "structure": {"cell": {"a": 2.975, "c": 16.826}, "sites": [["Cu", "1a", 0, 0, 0], ["Ag", "2g", 0, 0, 0.1877], ["Ag", "2g", 0, 0, 0.3961], ["Zn", "1d", 0.5, 0.5, 0.5], ["Zn", "2h", 0.5, 0.5, 0.0833], ["Zn", "2h", 0.5, 0.5, 0.2917]], "relaxed_in": "r²SCAN", "starting_structure": "a calculated one from the Alexandria database"}, "values": {"plasma_frequency_eV": 8.78, "rms_fermi_velocity_1e5_m_per_s": 13.8, "resistivity_times_mean_free_path_1e-16_ohm_m2": 9.0, "lowest_plasma_frequency_eV": 8.48, "highest_plasma_frequency_eV": 8.92, "resistivity_times_mean_free_path_along_best_axis_1e-16_ohm_m2": 8.49, "resistivity_times_mean_free_path_along_worst_axis_1e-16_ohm_m2": 10.2}, "ground_state": {"method": "r²SCAN", "program": "dft", "energy_above_hull_meV_per_atom": 22, "magnetic_order": "none"}, "notes_on_the_results": {"notes": ["The plasma frequency is 8.92 eV in the ab plane and 8.48 along c, with a root mean square of 8.78. On their own k-mesh, these sums have 0.23 states per eV and atom at the Fermi level.", "The resistivity times λ is 8.49 × 10⁻¹⁶ Ω m² in the ab plane and 10.2 along c, with a harmonic mean of 9.00."]}, "run_times": {"this_property": ["r²SCAN single point with band energies (10 atoms, 507 k-points, bands at 63 k-points): 21 s on 4 vCPUs (AMD EPYC).", "r²SCAN single point with band energies, 10 runs (10 atoms, 507 k-points): from 9 s (bands at 156 k-points) to 20 s (bands at 900 k-points) on 16 vCPUs (AMD EPYC), summing to 2.7 min.", "BoltzTraP2, band interpolation and Boltzmann transport, 5 runs (10 atoms, 8 bands): from 14 s (63 irreducible k-points) to 43 s (2,277 irreducible k-points) on 4 vCPUs (Intel Xeon), summing to 1.8 min.", "Together these used 51 vCPU-minutes."]}}